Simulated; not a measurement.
{"formula": "Ta3W", "space_group": "P4/mmm", "property": "Bader charges", "method": {"name": "r²SCAN, with Bader's analysis of the density", "program": "our DFT code", "known_error": "In our tests on over 100 crystals, our DFT code's and VASP's mean charges of an element differed by 0.01 e in the median, and by about 0.3 e at most, in perchlorates, where our DFT code's match a calculation with all the electrons."}, "notes": ["Sites are numbered by element in the order of the structure's list, and are given only where an element's atoms differ by 0.05 e or more.", "A Bader charge is not an oxidation state: in a salt it's usually smaller, and in an alloy it also counts how the atoms share the space.", "Our own script averages the atoms' charges, and gives any maximum of the density on a bond between two like atoms of a non-metal or metalloid to those atoms.", "Electrons between the atoms, as in an electride, count as an atom's unless the density has a maximum there.", "The values leave out spin–orbit coupling."], "caution": "The crystal's structure or ground state is in some doubt; see the notes after the results.", "structure": {"cell": {"a": 4.615, "c": 3.265}, "sites": [["Ta", "1a", 0, 0, 0], ["Ta", "2e", 0, 0.5, 0.5], ["W", "1c", 0.5, 0.5, 0]], "relaxed_in": "r²SCAN", "starting_structure": "a calculated one from the Alexandria database"}, "values": {"mean_charges_e": {"Ta": 0.29, "W": -0.86}, "charges_of_unlike_sites_e": {"Ta1": 0.12, "Ta2": 0.37}, "mean_basin_volumes_Å3": {"Ta": 16.5, "W": 20.1}}, "ground_state": {"method": "r²SCAN", "program": "our DFT code", "energy_above_hull_meV_per_atom": 28, "magnetic_order": "none"}, "notes_on_the_results": {"notes": ["The remaining notes are on the crystal's structure and ground state.", "The crystal lies 28 meV per atom above another structure of this formula, one from Alexandria in space group Immm."]}, "run_times": {"this_property": ["Our DFT code, r²SCAN single point with Bader charges (4 atoms, 2,800 k-points): 23 s on 4 vCPUs (AMD EPYC)."]}}